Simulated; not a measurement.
{"formula": "Sc5Ga2Al", "space_group": "I4/mcm", "property": "relaxed structure and formation energy", "method": {"name": "r²SCAN", "program": "dft", "known_error": "On alloys and other crystals with few anions or none in our tests, it missed measured formation enthalpies by 0.05 eV per atom and volumes by 1.5% on average. Its competing phases and elements may have used any of our builds. Put on one zero, their energies agreed within 0.13 meV per atom in nine of ten, but about one magnetic run in fifty ended in another state."}, "notes": ["A learned potential took the relaxation's first steps, and DFT finished it. No distortion of lower symmetry was looked for, except any that an order of spins or orbitals brings, so the crystal may be unstable against one.", "The hull is built from a list of measured and predicted phases of these elements, in the same method. Most of those were relaxed by a learned potential and then loosely by DFT, which in a few left the potential's cell as it was.", "In our tests the cohesive energies of 22 transition metals missed by 0.4 eV per atom on average, and a compound carries its elements' errors in proportion.", "The states at the Fermi level are averaged over about 0.1 eV.", "A label such as Sc1 counts that element's sites, in the structure's order.", "The formation energy is relative to hcp Sc (ferromagnetic in r²SCAN, unlike the real metal; the moments lower that metal by about 40 meV per Sc atom), α-Ga and fcc Al.", "Our list of phases has no other structure of this formula, so none was compared."], "caution": "Some of these results are doubtful; see the notes after them.", "structure": {"cell": {"a": 7.224, "c": 13.047}, "sites": [["Sc", "4c", 0, 0, 0], ["Sc", "16l", 0.1669, 0.6669, 0.1459], ["Ga", "8h", 0.3727, 0.8727, 0], ["Al", "4a", 0, 0, 0.25]], "relaxed_in": "r²SCAN", "before_relaxation": {"source": "a calculated one from the Alexandria database", "space_group": "I4/mcm", "cell": {"a": 7.252, "c": 12.981}, "sites": [["Sc", "4c", 0, 0, 0], ["Sc", "16l", 0.1655, 0.6655, 0.1476], ["Ga", "8h", 0.3713, 0.8713, 0], ["Al", "4a", 0, 0, 0.25]]}}, "values": {"formation_energy_eV_per_atom": -0.51, "energy_above_hull_meV_per_atom": 33, "cohesive_energy_eV_per_atom": 4.19, "band_gap_eV": 0.0, "states_at_fermi_level_per_eV_per_atom": 0.74, "unenhanced_sommerfeld_coefficient_mJ_per_K2_per_mol_of_atoms": 1.75, "density_g_per_cm3": 3.82, "volume_Å3_per_atom": 21.28, "magnetic_order": "ferromagnetic", "kind_of_order_is_decided_in_this_method": false, "net_moment_μB_per_formula_unit": 0.83, "dimensions_of_bonding": 3, "is_polar": false, "nearest_neighbours_Å": {"Ga–Ga": 2.6, "Sc–Ga": 2.84, "Sc–Al": 3.02}, "neighbours": {"Sc1": "4 Ga at 2.85 Å, 2 Al at 3.26 Å and 8 Sc at 3.30 Å", "Sc2": "3 Ga (1 at 2.84 and 2 at 2.87 Å), 2 Al at 3.02 Å and 6 Sc at 3.20 to 3.63 Å", "Ga": "1 Ga at 2.60 Å and 8 Sc (2 at 2.84, 2 at 2.85 and 4 at 2.87 Å)", "Al": "10 Sc (8 at 3.02 and 2 at 3.26 Å)"}, "lowest_mixture_of_other_formulas": [{"formula": "Sc3Ga2", "space_group": "I4/mcm", "share_of_atoms": 0.625, "formation_energy_eV_per_atom": -0.643, "structure_is_from": "the Materials Project"}, {"formula": "Sc2Al", "space_group": "P6_3/mmc", "share_of_atoms": 0.375, "formation_energy_eV_per_atom": -0.376, "structure_is_from": "the Materials Project"}], "energy_above_that_mixture_meV_per_atom": 33}, "notes_on_the_results": {"notes": ["The magnetic order is undecided, since the lowest states are too close to rank with confidence. DFT often gives a metal weak moments that the real one lacks, so this one's may not be real."]}, "run_times": {"relaxation_and_ground_state": ["The learned potential PET-MAD, first guess at the structure, which DFT may not use (16 atoms): 14 s on 4 vCPUs (AMD EPYC).", "r²SCAN single point, 9 runs (16 atoms): from 14 s (5×5×5 k-mesh, light settings) to 2.0 min (5×5×5 k-mesh, spin-polarised, light settings) on 4 vCPUs (AMD EPYC), summing to 6.7 min.", "r²SCAN single point, 4 runs (spin-polarised): from 22 s (16 atoms, 5×5×5 k-mesh, light settings) to 48 s (32 atoms, 64 k-points, light settings) on 16 vCPUs (AMD EPYC), summing to 2.4 min.", "r²SCAN relaxation, 3 runs (16 atoms): from 11 s (5×5×5 k-mesh, 4 steps) to 38 s (5×5×5 k-mesh, spin-polarised, 6 steps) on 16 vCPUs (AMD EPYC), summing to 61 s.", "r²SCAN single point with band energies (16 atoms, 245 k-points, bands at 70 k-points, spin-polarised): 40 s on 16 vCPUs (AMD EPYC).", "Together these used 92 vCPU-minutes."]}}